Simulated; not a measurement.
{"formula": "C14H32Cl8Fe2N4O6", "space_group": "P-1", "property": "magnetic ground state among collinear orders", "method": {"name": "r²SCAN+rVV10", "program": "dft", "known_error": "On insulators without a U in our tests, it told rightly whether a magnet has a net moment or is an antiferromagnet in 124 of 135, missed measured ordered moments by 0.4 μB on average, and gave an order to 9 of 22 that really have none. Its competing phases and elements may have used any of our builds. Put on one zero, their energies agreed within 0.13 meV per atom in nine of ten, but about one magnetic run in fifty ended in another state."}, "notes": ["The moments are spins alone, and a site's is that within a sphere whose radius is about 0.4 of its atom's shortest bond.", "A label such as O2 counts that element's sites, in the structure's order.", "Without a U, the gap in r²SCAN+rVV10 of a compound with moments on an open d shell can be several times too narrow."], "caution": "Some of these results are doubtful; see the notes after them.", "structure": {"cell": {"a": 7.321, "b": 8.849, "c": 10.93, "alpha": 78.7, "beta": 76.2, "gamma": 88.97}, "sites": [["N", "2i", 0.0934, 0.2463, 0.3609], ["N", "2i", 0.1925, 0.2131, 0.1344], ["H", "2i", -0.0144, 0.2306, 0.6756], ["H", "2i", -0.0258, 0.4491, 0.2852], ["H", "2i", -0.0078, 0.031, 0.1726], ["H", "2i", 0.0465, 0.255, 0.4581], ["H", "2i", 0.1171, 0.4402, 0.0704], ["H", "2i", 0.0957, 0.7803, 0.8604], ["H", "2i", 0.0517, 0.9643, 0.6088], ["H", "2i", 0.1889, 0.7273, 0.3796], ["H", "2i", 0.189, 0.7983, 0.6375], ["H", "2i", 0.2055, 0.4735, 0.3055], ["H", "2i", 0.2615, 0.0619, 0.4163], ["H", "2i", 0.2367, 0.2009, 0.0401], ["H", "2i", 0.3447, 0.4216, 0.1019], ["H", "2i", 0.3073, 0.0066, 0.2096], ["H", "2i", 0.3818, 0.243, 0.3552], ["H", "2i", 0.4669, 0.1677, 0.1559], ["Fe", "2i", 0.3658, 0.3169, 0.7435], ["C", "2i", 0.0037, 0.8522, 0.8101], ["C", "2i", 0.053, 0.8495, 0.6663], ["C", "2i", 0.1138, 0.4016, 0.2743], ["C", "2i", 0.1981, 0.3818, 0.1362], ["C", "2i", 0.2763, 0.1661, 0.3427], ["C", "2i", 0.3246, 0.1288, 0.2081], ["C", "2i", 0.3989, 0.5102, 0.4923], ["O", "2i", 0.0768, 0.7897, 0.3891], ["O", "2i", 0.2704, 0.4368, 0.5784], ["O", "2i", 0.3804, 0.6003, 0.3918], ["Cl", "2i", 0.0599, 0.2526, 0.8636], ["Cl", "2i", 0.3465, 0.5669, 0.7989], ["Cl", "2i", 0.3891, 0.1007, 0.6492], ["Cl", "2i", 0.4628, 0.7732, 0.1091]], "relaxed_in": "r²SCAN+rVV10", "starting_structure": "a measured one from the Crystallography Open Database"}, "values": {"magnetic_order": "antiferromagnetic", "kind_of_order_is_decided_in_this_method": true, "net_moment_μB_per_formula_unit": 0.0, "site_moments_μB": {"Fe": [3.89, -3.89], "O2": [0.04, -0.04], "O3": [0.05, -0.05], "Cl1": [0.12, -0.12], "Cl2": [0.11, -0.11], "Cl3": [0.14, -0.14], "Cl4": [0.14, -0.14]}, "list_of_orders": [{"order": "the ground state's order (spins opposed in all of the Fe–Fe pairs at 5.59 Å, all at 7.33 Å, all at 7.64 Å and all at 7.70 Å)", "energy_meV_per_magnetic_atom": -10.9}, {"order": "spins opposed in all of the Fe–Fe pairs at 5.59 Å, all at 7.33 Å, none at 7.64 Å and none at 7.70 Å", "energy_meV_per_magnetic_atom": -10.7}, {"order": "spins opposed in all of the Fe–Fe pairs at 5.59 Å, all at 7.33 Å, all at 7.64 Å and none at 7.70 Å", "energy_meV_per_magnetic_atom": -10.5}, {"order": "spins opposed in all of the Fe–Fe pairs at 5.59 Å, all at 7.33 Å, none at 7.64 Å and all at 7.70 Å", "energy_meV_per_magnetic_atom": -10.5}, {"order": "parallel spins", "energy_meV_per_magnetic_atom": 0}]}, "ground_state": {"method": "r²SCAN+rVV10", "program": "dft", "energy_above_hull_meV_per_atom": 143}, "notes_on_the_results": {"notes": ["By their coarse meshes of k-points, the list's energies can be several meV off.", "Its volume ends 5% smaller than in the measured structure from which it began. The calculation leaves out thermal and zero-point expansion.", "Spins are opposed in all of the Fe–Fe pairs at 5.58 Å and in all at 7.32 Å. The spins form (100) layers 1.9 to 5.2 Å apart, two up and two down.", "This is the lowest state found from 17 collinear starts. The list's distances and energies, per Fe, are from rougher runs with fewer k-points, on the structure relaxed from parallel spins. With the two compared states relaxed and with the full k-points, this state lies 11.0 meV per Fe below parallel spins. The list leaves out further states, from −9.6 up."]}}